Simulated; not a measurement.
{"formula": "Zr2Co2Cu", "space_group": "Immm", "property": "magnetic ground state among collinear orders", "method": {"name": "r²SCAN", "program": "dft", "known_error": "On metals of V to Ni other than oxides and halides in our tests, it told rightly whether a magnet has a net moment or is an antiferromagnet in 82 of 96, made strong magnets' net moments 14% too large on average, and gave moments to 13 of 22 that have no magnetic order. Its competing phases and elements may have used any of our builds. Put on one zero, their energies agreed within 0.13 meV per atom in nine of ten, but about one magnetic run in fifty ended in another state."}, "notes": ["The moments are spins alone, and a site's is that within a sphere whose radius is about 0.4 of its atom's shortest bond.", "r²SCAN puts the magnetic metals Cr, Fe and Co too low in energy beside many of their compounds, so one that has been made can seem unstable, most of all where that element is among its competing phases.", "Plain r²SCAN's moments in the antiferromagnetic metals that we tested were about right where the measured ones are large, but 1 to 2 μB too high where those are about 2 μB or less. Plain r²SCAN also gives moments, small or large, to many metals that have no magnetic order."], "caution": "Some of these results are doubtful; see the notes after them.", "structure": {"cell": {"a": 4.065, "b": 5.109, "c": 7.441}, "sites": [["Zr", "4i", 0, 0, 0.2892], ["Co", "4g", 0, 0.2824, 0], ["Cu", "2b", 0, 0.5, 0.5]], "relaxed_in": "r²SCAN", "starting_structure": "a calculated one from the Alexandria database"}, "values": {"magnetic_order": "antiferromagnetic", "kind_of_order_is_decided_in_this_method": true, "net_moment_μB_per_formula_unit": 0.0, "site_moments_μB": {"Co": [0.91, -0.91]}, "list_of_orders": [{"order": "the ground state's order (spins opposed in none of the Co–Co pairs at 2.86 Å, none at 4.08 Å and all at 4.25 Å)", "energy_meV_per_magnetic_atom": -3.5}, {"order": "spins opposed in none of the Co–Co pairs at 2.86 Å, none at 4.08 Å and half at 4.25 Å", "energy_meV_per_magnetic_atom": -2.3}, {"order": "parallel spins", "energy_meV_per_magnetic_atom": 0}, {"order": "spins opposed in all of the Co–Co pairs at 2.86 Å, none at 4.08 Å and half at 4.25 Å", "energy_meV_per_magnetic_atom": 12.6}]}, "ground_state": {"method": "r²SCAN", "program": "dft", "energy_above_hull_meV_per_atom": 87}, "notes_on_the_results": {"notes": ["By their coarse meshes of k-points, the list's energies can be several meV off.", "Spins are parallel out to 4.06 Å, and opposed in all of the Co–Co pairs at 4.25 Å and in none at 4.63 Å. The spins form alternating (001) layers, 3.7 Å apart.", "This is the lowest state found from 12 collinear starts. The list's distances and energies, per Co, are from rougher runs with fewer k-points, on the structure relaxed from parallel spins. With the two compared states relaxed and with the full k-points, this state lies 4.4 meV per Co below parallel spins. The list leaves out further states, from +13.4 up."]}}